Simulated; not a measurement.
{"material": "amorphous SiO₂/largely crystalline HfO₂ with an oxide layer of 75% La and 25% Dy", "family": "dipole layers between amorphous silica and largely crystalline hafnia", "design": {"dopant": "La", "codopant": "Dy", "share": 25}, "added_cations_1e14_per_cm2": {"Dy": 1.81, "La": 5.44}, "method": "Learned potentials made this structure. NEP89 quenched the two films, and PET-MAD relaxed them, and then, with every mass set to 25 u, melted the middle of the stack at 5000 K, held it at 3200 K for 4.5 ps, cooled it to 1400 K in 9 ps and then to 100 K, and relaxed it. r²SCAN in our DFT code at 500 eV (PAW, Γ point, dipole correction) then relaxed it for up to 12 steps, towards 0.12 eV/Å. Atoms tagged 0 stayed where the potentials put them, and those tagged 2 moved as one body. The undoped stacks' and crystalline oxides' values were calculated beforehand in our DFT code, with the same PAW files. A threshold shift is the vacuum step of a blank, which is the same stack with a layer of HfO₂, less this stack's. The learned potential is poor for open 4f shells, so it melted Y in place of Dy, and only the DFT relaxation tells the two apart. There Dy is trivalent, with its 4f electrons held in the core, so their levels are left out of the gap.", "check_against_measurements": "This method missed its check: for six elements, differences between mean shifts were 0.32 V off, where 0.25 was allowed and predicting no change gives 0.44. That supports a large change's direction, and not its size. The other quantities are unchecked. Measured with Dy alone, in other stacks: about −0.25 V from a 1 nm cap, of which an unknown share reached the interface (Van Elshocht et al., Journal of Vacuum Science and Technology B 27, 209, 2009).", "limits": "There is no silicon channel, gate metal or fixed charge, and the layer was put at the interface by hand. The potentials have no explicit long-range electrostatics. PET-MAD's energies favour large dipoles more than r²SCAN's do, so it probably exaggerates differences between layers. The slab's free faces can set its gap. The melt's height is fixed by an assumed volume for each oxide, which the added thickness mostly repeats.", "note": "This is one small glass. Its step scatters from glass to glass by 0.6 to 1.2 V, depending on the layer, so only the mean of many is a prediction. A state's shares are as our DFT code divides it among the atoms, and another division would give other shares.", "caution": "Some of these results are doubtful; see the notes after them.", "zero_of_the_shifts": "The blank only adds HfO₂ to HfO₂, which should shift nothing, yet its vacuum step lies 0.26 ± 0.05 V from that of the stack with no layer, for an unknown cause. So the zero of these shifts is unsure by about that much, and those from the blank were mostly more negative than the measured ones.", "threshold_shift_of_all_cells_V": {"mean": -0.62, "standard_error": 0.06, "cells": 127, "mean_from_the_stack_with_no_layer": -0.359}, "r2SCAN": {"vacuum_step_hafnia_less_silica_eV": -1.2, "slab_gap_eV": 4.045, "highest_filled_state_shares": {"O": 0.93, "Si": 0.02, "Hf": 0.0, "La": 0.05, "Dy": 0.0}, "lowest_empty_state_shares": {"O": 0.39, "Si": 0.0, "Hf": 0.61, "La": 0.0, "Dy": 0.0}, "threshold_shift_V": 0.234, "largest_force_left_eV_per_angstrom": 0.967, "dopants": {"Dy": {"effective_coordination_number": 5.45, "oxygen_bond_angstrom": 2.291, "share_of_its_oxygens_on_Si": 0.58, "share_of_its_oxygens_on_Hf": 0.83}, "La": {"effective_coordination_number": 5.48, "oxygen_bond_angstrom": 2.409, "share_of_its_oxygens_on_Si": 0.61, "share_of_its_oxygens_on_Hf": 0.58}}, "Si_O_Si_bridges": 37, "oxygens_on_one_Si": 22, "O_O_bonds": 0}, "HSE06_on_that_structure": {"vacuum_step_hafnia_less_silica_eV": -1.317, "slab_gap_eV": 5.042}, "structure_from_the_learned_potentials": {"cell_angstrom": [10.5, 10.5, 29.0], "elements": "O Si Si Si O O O Si O O O O O O O Si O O Si Si O O Si O O Si O O Si O Si O Si O Si O O O Si O O O O O Si Si O O O Si O O O O Si O O Si O O O O O Si O Si O Si Si Si O O O O Hf O O O Hf Hf O Hf O Hf Hf O O Hf O O O O Hf O O O O Hf Hf O O O Hf O O Hf O O O O Hf O Hf Hf O O Hf Hf Hf O O O O O O O O O Hf O O Hf Hf Hf Hf O O O O Hf O O O O La O Dy O O O O Dy O O O O O O La La O La La La", "tags": "00010101100101010011101101110001011110000001000010010101011110101100010112121211111222221212111212222222112122211212121121221211112122121122211111111111111111111111", "positions_angstrom": [[7.743, 0.365, 5.386], [9.655, 6.299, 8.004], [7.18, 1.645, 6.261], [5.602, 7.443, 13.014], [1.966, 5.513, 5.588], [2.447, 3.339, 9.509], [10.245, 7.582, 7.219], [2.383, 9.665, 10.139], [6.898, 4.675, 15.666], [6.762, 8.245, 5.191], [7.498, 1.3, 7.839], [7.994, 5.055, 11.481], [8.402, 5.485, 7.354], [1.961, 3.687, 12.516], [0.429, 5.288, 7.926], [7.197, 1.264, 13.886], [3.124, 0.401, 6.612], [3.268, 7.054, 7.35], [9.31, 5.826, 11.012], [3.714, 7.138, 10.708], [0.113, 4.819, 11.028], [9.973, 4.476, 5.634], [10.097, 5.845, 16.588], [0.529, 6.148, 15.336], [5.882, 6.712, 7.178], [1.95, 1.413, 15.277], [0.997, 8.493, 13.687], [7.152, 10.061, 10.001], [1.796, 0.036, 7.482], [5.55, 1.588, 6.061], [4.544, 6.226, 7.937], [8.73, 9.055, 14.453], [3.195, 3.532, 8.028], [9.263, 6.584, 9.546], [0.442, 3.497, 11.945], [4.607, 6.698, 11.994], [2.744, 0.716, 16.537], [1.057, 1.199, 8.376], [6.973, 10.341, 8.388], [4.412, 6.795, 5.052], [4.245, 4.676, 7.554], [9.366, 8.758, 5.2], [4.045, 2.17, 8.137], [2.264, 6.579, 10.954], [7.913, 9.271, 5.78], [8.308, 4.665, 5.956], [7.144, 5.593, 5.153], [2.264, 9.379, 8.527], [1.47, 2.943, 15.627], [2.872, 6.86, 5.772], [5.365, 10.351, 8.03], [4.599, 6.492, 9.5], [7.734, 9.245, 7.429], [0.991, 9.425, 10.848], [6.051, 6.814, 5.567], [0.473, 2.21, 10.881], [7.751, 3.126, 5.93], [6.489, 10.166, 11.536], [7.656, 0.424, 12.5], [9.842, 3.502, 13.127], [3.34, 2.666, 18.515], [1.903, 3.441, 7.016], [6.522, 6.275, 13.686], [0.908, 4.65, 6.493], [9.749, 6.935, 12.132], [7.555, 9.379, 15.466], [0.64, 10.018, 6.511], [0.274, 8.526, 6.02], [4.538, 0.976, 7.179], [1.601, 1.925, 9.745], [1.712, 7.989, 5.382], [6.519, 0.057, 14.856], [3.955, 5.056, 15.757], [2.221, 5.885, 22.127], [10.132, 2.415, 19.715], [10.194, 2.39, 21.92], [8.381, 8.997, 19.247], [2.222, 9.385, 22.13], [4.882, 2.277, 19.772], [4.843, 6.118, 19.749], [3.651, 0.674, 20.084], [10.044, 5.647, 19.837], [9.011, 7.058, 16.727], [3.688, 9.384, 23.527], [6.352, 0.641, 22.425], [7.468, 2.392, 22.128], [4.94, 5.89, 21.943], [6.352, 7.639, 22.426], [5.845, 6.31, 17.814], [4.983, 0.638, 23.9], [6.258, 2.505, 13.422], [7.798, 4.141, 23.944], [10.146, 9.532, 19.861], [0.85, 4.095, 20.282], [8.869, 3.928, 19.717], [7.465, 9.39, 22.13], [5.971, 9.474, 18.165], [3.688, 2.384, 23.527], [8.945, 2.389, 23.508], [10.237, 7.639, 23.875], [7.796, 0.642, 23.943], [10.193, 5.888, 21.92], [3.687, 5.884, 23.525], [4.94, 9.39, 21.944], [0.625, 7.587, 20.151], [4.786, 9.415, 19.847], [2.54, 7.634, 23.944], [8.942, 0.777, 19.935], [2.54, 4.134, 23.943], [4.983, 7.636, 23.901], [1.108, 0.634, 22.408], [0.821, 9.457, 18.241], [7.425, 7.748, 18.028], [1.108, 4.134, 22.406], [3.194, 5.814, 18.624], [2.539, 0.634, 23.948], [7.48, 0.482, 18.54], [8.945, 5.888, 23.508], [2.263, 0.794, 18.574], [6.186, 0.568, 20.298], [10.238, 4.136, 23.876], [3.56, 7.741, 20.116], [10.235, 0.639, 23.876], [4.983, 4.138, 23.902], [0.449, 0.712, 15.301], [4.941, 2.391, 21.944], [3.357, 9.462, 18.356], [0.569, 5.896, 17.969], [5.577, 6.108, 15.606], [6.115, 7.673, 20.19], [2.222, 2.383, 22.13], [9.901, 2.319, 16.127], [1.107, 7.635, 22.406], [8.944, 9.388, 23.508], [2.194, 7.678, 18.56], [7.467, 5.89, 22.129], [8.323, 6.251, 19.048], [0.698, 2.119, 18.002], [7.798, 7.639, 23.942], [6.352, 4.14, 22.426], [10.193, 9.389, 21.92], [2.914, 1.139, 14.031], [0.964, 0.684, 20.262], [3.664, 8.778, 10.611], [0.283, 8.74, 15.762], [4.676, 7.816, 14.322], [7.767, 4.288, 13.483], [6.395, 8.66, 12.23], [5.663, 4.215, 20.061], [6.616, 8.122, 16.003], [6.136, 2.035, 18.237], [2.527, 4.304, 17.153], [9.523, 4.315, 16.543], [8.227, 9.89, 16.86], [8.67, 2.005, 17.677], [2.504, 7.879, 16.593], [8.387, 1.932, 14.778], [2.679, 0.827, 10.392], [1.458, 6.272, 13.031], [7.326, 4.111, 17.919], [5.174, 0.528, 11.628], [3.89, 2.224, 12.347], [9.84, 9.222, 12.278], [4.232, 9.362, 16.09]]}, "structure_after_r2SCAN": {"cell_angstrom": [10.5, 10.5, 29.0], "elements": "O Si Si Si O O O Si O O O O O O O Si O O Si Si O O Si O O Si O O Si O Si O Si O Si O O O Si O O O O O Si Si O O O Si O O O O Si O O Si O O O O O Si O Si O Si Si Si O O O O Hf O O O Hf Hf O Hf O Hf Hf O O Hf O O O O Hf O O O O Hf Hf O O O Hf O O Hf O O O O Hf O Hf Hf O O Hf Hf Hf O O O O O O O O O Hf O O Hf Hf Hf Hf O O O O Hf O O O O La O Dy O O O O Dy O O O O O O La La O La La La", "tags": "00010101100101010011101101110001011110000001000010010101011110101100010112121211111222221212111212222222112122211212121121221211112122121122211111111111111111111111", "positions_angstrom": [[7.743, 0.365, 5.386], [9.655, 6.299, 8.004], [7.18, 1.645, 6.261], [5.668, 7.414, 12.892], [1.966, 5.513, 5.588], [2.441, 3.346, 9.491], [10.245, 7.582, 7.219], [2.427, 9.732, 10.112], [7.378, 4.873, 15.488], [6.762, 8.245, 5.191], [7.498, 1.3, 7.839], [8.124, 4.763, 11.295], [8.402, 5.485, 7.354], [2.272, 3.72, 12.317], [0.429, 5.288, 7.926], [7.442, 1.306, 13.627], [3.124, 0.401, 6.612], [3.268, 7.054, 7.35], [9.396, 5.651, 10.952], [3.691, 7.218, 10.62], [0.237, 4.715, 10.943], [9.973, 4.476, 5.634], [10.694, 6.113, 16.381], [1.158, 6.472, 15.18], [5.882, 6.712, 7.178], [2.477, 1.695, 15.082], [1.162, 8.483, 13.327], [7.247, 9.973, 9.934], [1.796, 0.036, 7.482], [5.55, 1.588, 6.061], [4.544, 6.226, 7.937], [9.119, 9.195, 14.178], [3.195, 3.532, 8.028], [9.31, 6.55, 9.564], [0.699, 3.51, 11.952], [4.428, 6.811, 12.03], [3.261, 1.023, 16.351], [1.057, 1.199, 8.376], [6.973, 10.341, 8.388], [4.412, 6.795, 5.052], [4.245, 4.676, 7.554], [9.366, 8.758, 5.2], [4.045, 2.17, 8.137], [2.22, 6.684, 10.7], [7.913, 9.271, 5.78], [8.308, 4.665, 5.956], [7.144, 5.593, 5.153], [2.264, 9.379, 8.527], [2.014, 3.236, 15.342], [2.872, 6.86, 5.772], [5.365, 10.351, 8.03], [4.658, 6.529, 9.499], [7.734, 9.245, 7.429], [0.984, 9.621, 10.734], [6.051, 6.814, 5.567], [0.582, 2.171, 10.98], [7.751, 3.126, 5.93], [6.578, 10.087, 11.435], [7.785, 0.362, 12.298], [10.352, 3.743, 13.376], [4.135, 2.928, 18.341], [1.903, 3.441, 7.016], [6.573, 6.173, 13.412], [0.908, 4.65, 6.493], [9.726, 6.697, 12.15], [8.019, 9.488, 15.268], [0.64, 10.018, 6.511], [0.274, 8.526, 6.02], [4.538, 0.976, 7.179], [1.627, 1.913, 9.747], [1.712, 7.989, 5.382], [6.919, 0.159, 14.736], [4.45, 5.165, 15.808], [2.972, 6.187, 21.904], [10.97, 2.749, 19.537], [10.945, 2.692, 21.698], [9.075, 9.31, 19.007], [2.973, 9.688, 21.907], [5.666, 2.546, 19.568], [5.496, 6.388, 19.526], [4.405, 0.954, 19.895], [10.732, 5.956, 19.616], [9.622, 7.328, 16.545], [4.438, 9.686, 23.305], [7.103, 0.944, 22.203], [8.218, 2.695, 21.906], [5.69, 6.193, 21.721], [7.103, 7.942, 22.203], [6.472, 6.512, 17.657], [5.733, 0.94, 23.678], [6.457, 2.526, 13.218], [8.549, 4.444, 23.722], [10.834, 9.846, 19.619], [1.624, 4.449, 20.087], [9.656, 4.19, 19.403], [8.215, 9.693, 21.908], [6.659, 9.79, 17.92], [4.438, 2.686, 23.305], [9.695, 2.692, 23.286], [10.987, 7.942, 23.652], [8.547, 0.945, 23.72], [10.944, 6.191, 21.698], [4.437, 6.187, 23.303], [5.69, 9.692, 21.722], [1.335, 7.887, 19.914], [5.525, 9.715, 19.616], [3.29, 7.936, 23.721], [9.72, 1.138, 19.499], [3.29, 4.437, 23.721], [5.734, 7.938, 23.678], [1.858, 0.937, 22.186], [1.494, 9.78, 18.026], [8.051, 8.017, 17.872], [1.858, 4.437, 22.183], [3.803, 6.106, 18.459], [3.29, 0.936, 23.726], [8.234, 0.773, 18.174], [9.695, 6.191, 23.285], [2.987, 1.114, 18.403], [6.963, 0.857, 20.071], [10.989, 4.438, 23.654], [4.284, 8.06, 19.889], [10.986, 0.942, 23.653], [5.734, 4.44, 23.679], [0.969, 1.012, 14.999], [5.691, 2.694, 21.722], [4.058, 9.766, 18.139], [1.167, 6.071, 17.748], [5.982, 6.256, 15.534], [6.832, 7.952, 19.934], [2.973, 2.686, 21.907], [10.345, 2.716, 15.384], [1.858, 7.938, 22.183], [9.694, 9.691, 23.286], [2.877, 8.009, 18.346], [8.217, 6.192, 21.906], [8.998, 6.545, 18.892], [1.585, 2.599, 17.914], [8.548, 7.941, 23.72], [7.103, 4.442, 22.204], [10.943, 9.692, 21.698], [3.436, 1.277, 13.863], [1.7, 0.966, 20.07], [3.7, 8.85, 10.584], [0.796, 8.999, 15.439], [5.029, 7.907, 14.299], [7.946, 4.297, 13.381], [6.513, 8.559, 12.054], [6.395, 4.496, 19.861], [7.12, 8.244, 15.824], [6.902, 2.324, 18.017], [2.964, 4.428, 17.196], [10.07, 4.625, 16.197], [8.831, 9.989, 16.583], [9.331, 2.187, 17.031], [3.059, 8.222, 16.378], [8.694, 2.061, 14.291], [2.797, 0.873, 10.301], [1.609, 6.253, 12.882], [8.041, 4.372, 17.693], [5.276, 0.438, 11.522], [4.218, 2.342, 12.067], [9.837, 9.013, 11.989], [4.756, 9.702, 15.847]]}, "notes_on_the_results": {"known_limit": "Where our DFT code holds a lanthanide's 4f shell in the core, it uses pslibrary's PAW files with an added f projector. That projector was set by agreement with VASP, so a repeat in VASP isn't wholly independent. "}, "run_times": ["melt and quench of 2 cells with the learned potential PET-MAD, 64 runs (164 atoms): 2,838 to 6,521 s each on 4 vCPUs (AMD EPYC, Intel Xeon).", "r²SCAN relaxation in our DFT code, 127 runs (164 atoms): 148 to 838 s each on 16 vCPUs (AMD EPYC, Intel Xeon).", "HSE06 single point in our DFT code, 4 runs (164 atoms): 502 to 893 s each on 16 vCPUs (AMD EPYC, Intel Xeon)."]}